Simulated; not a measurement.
{"formula": "Mg2TiSnO6", "space_group": "R3", "property": "Seebeck coefficient against doping and temperature", "of": {"carriers": "holes"}, "method": {"name": "Boltzmann equation at a constant relaxation time, on HSE06's bands with spin–orbit coupling, as our own script fitted them to its levels and r²SCAN's", "program": "The DFT code and BoltzTraP2 26.3.1", "known_error": "In our only tests with gaps over 1 eV in r²SCAN, on three oxides and TiCoSb, whose gaps reach 2.2 eV, it fell short of all 14 measured coefficients, typically by a third."}, "notes": ["BoltzTraP2 interpolated the bands from 262 k-points that symmetry leaves distinct, and misses further points near the edges by about 3 meV.", "Each mass is that of one parabolic band with as many holes and the same conductivity or Seebeck coefficient.", "The values without an axis are for grains of all orientations side by side.", "While one sign of carrier conducts, the coefficient depends on how the relaxation time changes with energy, and not on its length. The second set of values has scattering in proportion to the density of states, which in doped crystals missed measurements by more, nearly always falling short, and sometimes had the wrong sign.", "Doping only moves the Fermi level in the static crystal's bands, which is crude at 10²¹ per cm³. Phonon drag and polarons are left out, and whether the crystal can be so doped or so heated isn't calculated.", "The remaining notes are on the crystal's structure and ground state.", "In a wide-gap oxide of Ti, V, Nb, Ta, Mo or W, the gap in r²SCAN is typically 0 to 15% below the measured edge of absorption, by our tests."], "caution": "Some of these results are doubtful; see the notes after them.", "values": {"net_doping_per_cm3": [1e+18, 1e+19, 1e+20, 1e+21], "seebeck_coefficient_microvolt_per_K": {"300 K": [799, 601, 403, 211], "600 K": [868, 670, 471, 274], "900 K": [900, 702, 503, 305]}, "seebeck_coefficient_with_scattering_by_density_of_states_microvolt_per_K": {"300 K": [713, 515, 322, 161], "600 K": [823, 625, 427, 235], "900 K": [873, 674, 476, 280]}, "seebeck_coefficient_by_axis_microvolt_per_K": {"a": {"300 K": [796, 597, 400, 208], "600 K": [860, 662, 464, 266], "900 K": [890, 692, 494, 295]}, "c": {"300 K": [814, 616, 419, 226], "600 K": [893, 695, 496, 299], "900 K": [927, 728, 530, 332]}}, "conductivity_over_relaxation_time_1e18_per_ohm_m_s": {"300 K": [0.0072, 0.071, 0.71, 6.8], "600 K": [0.0058, 0.058, 0.58, 5.7], "900 K": [0.0048, 0.048, 0.48, 4.7]}, "conductivity_over_relaxation_time_by_axis_1e18_per_ohm_m_s": {"a": {"300 K": [0.0086, 0.086, 0.85, 8.1], "600 K": [0.0067, 0.067, 0.67, 6.5], "900 K": [0.0053, 0.053, 0.53, 5.2]}, "c": {"300 K": [0.0042, 0.042, 0.42, 4.2], "600 K": [0.0041, 0.041, 0.41, 4.1], "900 K": [0.0038, 0.038, 0.38, 3.8]}}, "fermi_level_below_the_valence_band_top_eV": {"300 K": [-0.17, -0.11, -0.05, 0.02], "600 K": [-0.4, -0.28, -0.16, -0.04], "900 K": [-0.65, -0.48, -0.3, -0.11]}, "conductivity_mass_in_electron_masses": {"300 K": [3.9, 3.9, 4.0, 4.1], "600 K": [4.8, 4.8, 4.9, 5.0], "900 K": [5.8, 5.8, 5.9, 6.0]}, "seebeck_mass_in_electron_masses": {"300 K": [11, 11, 11, 11], "600 K": [9.1, 9.1, 9.1, 8.9], "900 K": [7.8, 7.8, 7.8, 7.6]}, "highest_power_factor_over_relaxation_time_1e10_W_per_m_K2_s": {"300 K": 30, "600 K": 43, "900 K": 44}, "doping_at_that_power_factor_per_cm3": {"300 K": 1e+21, "600 K": 1e+21, "900 K": 1e+21}, "seebeck_coefficient_at_that_power_factor_microvolt_per_K": {"300 K": 211, "600 K": 274, "900 K": 305}, "gap_of_these_bands_eV": 4.88}, "structure": {"cell": {"a": 5.155, "c": 13.848}, "sites": [["Mg", "3a", 0, 0, 0], ["Mg", "3a", 0, 0, 0.4967], ["Ti", "3a", 0, 0, 0.209], ["Sn", "3a", 0, 0, 0.7086], ["O", "9b", 0.0378, 0.3447, 0.2716], ["O", "9b", 0.042, 0.6754, 0.7741]], "relaxed_in": "r²SCAN", "starting_structure": "a calculated one from the Alexandria database"}, "ground_state": {"method": "r²SCAN", "program": "dft", "energy_above_hull_meV_per_atom": 30, "magnetic_order": "none"}, "notes_on_the_results": {"notes": ["The bands are r²SCAN's, corrected by a fit to HSE06's own levels at 47 k-points. Near the edges the fit misses a point that is left out of it by about 4 meV, on average.", "The bands have a gap of 4.88 eV, against a gap of 3.69 eV in r²SCAN with spin–orbit coupling.", "Within 0.3 eV of their top, the valence bands have maxima at a point near k = (0, 0, 1.18) (2 valleys, in one spin–orbit branch), at the zone-boundary point k = (0, 0, 1.5) (one valley, in one spin–orbit branch, 0.02 eV lower), at the zone-boundary point k = (0, 0, 1.5) (one valley, 0.03 eV lower), at Γ (one valley, 0.13 eV lower) and further off at other points. Here k is in the reciprocal axes of the conventional cell. Valleys with a barrier of under 15 meV between them count as one. Where the coupling parts the spins, a valley that is named for a point may lie beside it.", "The highest power factor is sought among the dopings of 10¹⁷ to 10²¹ per cm³ that give the coefficient the carriers' own sign, and leave the Fermi level within 0.5 eV of the gap. At 300, 600 and 900 K it is still rising at one of those limits."]}, "run_times": {"this_property": ["r²SCAN+SOC single point with band energies, 5 runs (10 atoms, 98 k-points): from 7 s (bands at 18 k-points) to 46 s (bands at 112 k-points) on 16 vCPUs, summing to 1.8 min.", "Gaussian-process model of a hybrid's correction to the bands, 3 runs: 2 to 4 s each on 4 vCPUs (AMD EPYC), summing to 8 s.", "HSE06+SOC single point with band energies, 2 runs (10 atoms, 50 k-points, light settings): 2.3 min (bands at 16 k-points) and 3.0 min (bands at 21 k-points) on 16 vCPUs (Intel Xeon).", "BoltzTraP2, band interpolation and Boltzmann transport (10 atoms, 20 bands, 262 irreducible k-points): 12 s on 4 vCPUs (AMD EPYC).", "BoltzTraP2, band interpolation and search for valleys (10 atoms, 20 bands, 262 irreducible k-points): 5 s on 4 vCPUs (AMD EPYC).", "Together these used 1.9 vCPU-hours."]}}